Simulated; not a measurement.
{"formula": "Co8RhSe8", "space_group": "Fm-3m", "property": "magnetic ground state among collinear orders", "method": {"name": "r²SCAN", "program": "dft", "known_error": "On metals of V to Ni other than oxides and halides in our tests, it told rightly whether a magnet has a net moment or is an antiferromagnet in 82 of 96, made strong magnets' net moments 14% too large on average, and gave moments to 13 of 22 that have no magnetic order. Its competing phases and elements may have used any of our builds. Put on one zero, their energies agreed within 0.13 meV per atom in nine of ten, but about one magnetic run in fifty ended in another state."}, "notes": ["The moments are spins alone, and a site's is that within a sphere whose radius is about 0.4 of its atom's shortest bond.", "Plain r²SCAN's moments in the antiferromagnetic metals that we tested were about right where the measured ones are large, but 1 to 2 μB too high where those are about 2 μB or less. Plain r²SCAN also gives moments, small or large, to many metals that have no magnetic order.", "r²SCAN puts the magnetic metals Cr, Fe and Co too low in energy beside many of their compounds, so this crystal's energy above the hull may be too high."], "caution": "Some of these results are doubtful; see the notes after them.", "structure": {"cell": {"a": 10.488}, "sites": [["Co", "32f", 0.3776, 0.3776, 0.3776], ["Rh", "4a", 0, 0, 0], ["Se", "8c", 0.25, 0.25, 0.25], ["Se", "24e", 0.2398, 0, 0]], "relaxed_in": "r²SCAN", "starting_structure": "a guess, made by putting other elements into another crystal's structure, and relaxing or resizing it with learned potentials"}, "values": {"magnetic_order": "antiferromagnetic", "kind_of_order_is_decided_in_this_method": true, "net_moment_μB_per_formula_unit": 0.0, "site_moments_μB": {"Co": [1.27, -1.27]}, "list_of_orders": [{"order": "spins opposed in 1/3 of the Co–Co pairs at 2.53 Å and 1/3 at 4.54 Å (0.9 μB on Co)", "energy_meV_per_magnetic_atom": -33}, {"order": "the ground state's order (spins opposed in 2/3 of the Co–Co pairs at 2.53 Å and 2/3 at 4.54 Å)", "energy_meV_per_magnetic_atom": -30}, {"order": "spins opposed in half of the Co–Co pairs at 2.53 Å and half at 4.54 Å", "energy_meV_per_magnetic_atom": -27}, {"order": "spins opposed in 2/3 of the Co–Co pairs at 2.53 Å and none at 4.54 Å", "energy_meV_per_magnetic_atom": -27}, {"order": "spins opposed in all of the Co–Co pairs at 2.53 Å and 1/3 at 4.54 Å", "energy_meV_per_magnetic_atom": -23}, {"order": "parallel spins (0.6 μB on Co)", "energy_meV_per_magnetic_atom": 0}]}, "ground_state": {"method": "r²SCAN", "program": "dft", "energy_above_hull_meV_per_atom": 68}, "notes_on_the_results": {"notes": ["By their coarse meshes of k-points, the list's energies can be several meV off.", "Spins are opposed in 2/3 of the Co–Co pairs at 2.57 Å and in 2/3 at 3.63 Å.", "This is the lowest state found from 27 collinear starts. The list's distances and energies, per Co, are from rougher runs with fewer k-points, on the structure relaxed from parallel spins. With the two compared states relaxed and with the full k-points, this state lies 39 meV per Co below parallel spins. The order that is lowest in the list ends 3.4 meV per Co above this one. The list leaves out further states, from −25 up.", "In its magnetic order, a distortion strains the crystal by up to 0.7%, which is averaged out in the structure that is given."]}}